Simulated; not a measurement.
{"material": "amorphous C₆₇H₃₃ at 2.518 g/cm³", "nominal_atomic_percent": {"C": 67.0, "H": 33.0}, "how_its_cells_were_made": "Learned potentials (NEPs) cooled 6 melts of about 129 atoms (starting temperature 4000 K) at 8.8 to 35 K/ps, at the stated density. Of several coolings of each, the amorphous one of lowest energy was annealed by the learned potential PET-MAD. The amorphous ones were 6 from NEP89. VASP, in r²SCAN+rVV10 without spin, then relaxed each glass's atoms at 0 K. Springs hindered gas molecules from forming while it was hot. The density is an input. So fast a quench leaves far more dangling bonds than a real film has, and the composition may really crystallise or unmix.", "cell": "Number 6 of 6. One cell's values scatter about the glass's.", "atoms_in_the_cell": {"C": 86, "H": 42}, "structure": {"method": "A learned potential's quench, last relaxed in r²SCAN+rVV10 by our DFT code.", "cubic_cell_side_angstrom": 8.917, "positions_angstrom": {"C": [[5.51, 6.25, 7.88], [3.65, 6.93, 0.38], [8.28, 7.36, 1.86], [7.72, 2.46, 5.15], [7.06, 3.82, 5.43], [4.93, 2.84, 3.91], [8.6, 8.85, 2.46], [0.48, 3.41, 7.26], [1.23, 6.54, 3.84], [2.98, 8.78, 7.76], [5.52, 3.52, 2.76], [8.52, 8.66, 3.99], [7.56, 5.28, 7.89], [7.35, 0.55, 6.82], [2.1, 2.85, 2.46], [4.99, 1.4, 5.81], [3.7, 2.16, 5.88], [2.61, 4.14, 6.44], [7.83, 6.6, 3.12], [8.5, 6.8, 5.61], [0.61, 7.41, 6.54], [4.55, 7.11, 8.08], [5.84, 8.19, 1.02], [6.55, 3.07, 2.01], [6.18, 0.17, 2.13], [7.11, 0.12, 4.42], [4.65, 7.44, 1.53], [6.22, 6.25, 4.82], [3.64, 3.1, 4.61], [6.16, 8.41, 3.47], [7.39, 2.05, 2.71], [2.37, 6.74, 4.8], [0.03, 2.62, 4.38], [2.78, 2.31, 8.28], [4.36, 7.87, 5.29], [2.36, 2.65, 3.96], [1.61, 4.27, 2.35], [3.6, 1.69, 0.48], [0.89, 2.07, 2.09], [3.24, 5.48, 0.75], [8.35, 2.59, 7.54], [2.31, 5.43, 7.08], [2.51, 7.77, 8.8], [7.83, 1.0, 0.37], [2.31, 5.35, 1.97], [0.69, 7.02, 1.37], [1.03, 0.58, 2.2], [5.45, 5.04, 8.66], [8.91, 4.22, 2.63], [0.16, 7.52, 7.98], [4.4, 4.62, 0.45], [7.03, 4.91, 4.43], [3.35, 2.24, 1.86], [7.79, 2.42, 8.86], [4.73, 6.54, 5.07], [8.73, 2.7, 2.93], [6.92, 1.6, 4.17], [5.55, 1.84, 4.5], [8.8, 7.2, 4.19], [2.06, 1.09, 7.8], [4.59, 8.52, 7.65], [6.78, 4.52, 8.7], [1.92, 6.65, 6.27], [1.13, 7.41, 0.08], [6.36, 6.95, 3.43], [1.33, 3.49, 6.15], [3.58, 4.44, 5.29], [3.46, 3.03, 7.12], [1.22, 2.94, 4.88], [6.88, 6.53, 7.39], [3.03, 8.1, 4.66], [7.92, 5.13, 3.4], [7.16, 7.31, 0.8], [7.05, 7.03, 5.94], [7.51, 0.8, 1.87], [5.59, 0.17, 8.67], [7.86, 1.76, 6.49], [3.57, 5.81, 4.76], [5.12, 8.81, 6.12], [1.69, 6.66, 2.39], [7.61, 7.61, 8.32], [5.07, 1.55, 0.1], [6.69, 8.57, 5.85], [5.29, 6.4, 2.45], [7.12, 3.39, 0.65], [7.09, 0.15, 8.21]], "H": [[5.42, 0.94, 2.21], [3.58, 1.41, 2.53], [5.65, 1.86, 6.54], [4.54, 4.46, 5.82], [1.53, 1.22, 6.85], [2.47, 7.41, 2.33], [3.23, 0.67, 0.61], [4.12, 2.94, 2.09], [4.39, 3.48, 7.43], [4.43, 3.62, 0.78], [2.45, 1.57, 4.01], [0.82, 8.43, 6.19], [5.76, 5.67, 1.84], [0.82, 3.95, 8.13], [5.16, 8.6, 3.83], [8.6, 4.4, 1.59], [8.66, 5.73, 5.69], [2.78, 8.5, 6.74], [3.19, 8.36, 3.61], [1.56, 5.38, 7.86], [5.63, 1.96, 0.9], [3.25, 5.7, 7.51], [4.95, 4.37, 2.46], [1.54, 0.23, 1.31], [2.87, 1.48, 5.8], [2.1, 3.01, 8.76], [8.85, 0.66, 0.23], [7.63, 4.26, 6.25], [0.68, 2.33, 1.06], [1.27, 0.85, 8.5], [2.48, 5.17, 0.07], [2.42, 8.89, 5.08], [4.5, 5.91, 3.0], [6.09, 3.67, 5.89], [0.32, 0.4, 4.49], [5.29, 2.21, 8.19], [0.99, 5.5, 4.02], [2.69, 7.24, 6.67], [4.07, 8.17, 2.11], [6.91, 6.27, 0.85], [1.69, 0.32, 3.02], [8.63, 5.29, 7.92]]}}, "density": {"method": "It's an input.", "g_per_cm3": 2.52}, "pressure": {"method": "The static pressure at that density, in r²SCAN+rVV10 by our DFT code.", "known_error": "It was within 1.5 GPa of VASP's in 19 films. It depends on the quench, and isn't a prediction of a deposited film's stress.", "caution": "Some of these results are doubtful; see the notes after them.", "gpa": 16.7, "notes_on_the_results": {"caution": ["At this density the quenched network is strongly compressed, so the values below aren't those of a film that is free of stress."]}}, "thermal_conductivity": {"method": "Calculated by the harmonic theory of Allen and Feldman, in r²SCAN+rVV10 without spin, by our plane-wave PAW DFT code. That relaxed the cell's atoms again at its volume, to 0.003 eV/Å, and found its force constants by perturbation theory, at 500 eV and the k-point (¼, ¼, ¼). They were interpolated to 4×4×4 wavevectors. The long-ranged forces of the Born charges are left out in this cell, where the filled and empty levels at that k-point, which may be a defect's, lie within 0.5 eV, and the levels there are smeared by 0.05 eV. A mode's diffusivity sums its couplings to the others by the heat flux, and we gave that sum's delta function a Gaussian's standard deviation of 2.8 meV, which is four spacings of the lower half of the modes. The modes have Bose–Einstein statistics, and the structure is frozen at every temperature. Anharmonicity, the long free paths of sound waves, any electrons' heat and a film's interfaces are left out.", "known_error": "It failed its check, and can read far too low. For 17 films of silicon nitride, silicon and carbon at room temperature, it gave a median 0.7 of the measured value, and 0.4 to 1.0 for eight in ten. It told them apart no better than one constant does. Hydrogenated silicon came out at a third of the measured value, and a bulk diamond-like carbon at under a tenth. Three carbon films read 0.8 to 1.5 at room temperature, and 0.4 to 0.9 at 100 K.", "cautions": ["Some of these results are doubtful; see the notes after them."], "at_300_k_w_per_m_k": 1.65, "along_x_y_and_z_at_300_k_w_per_m_k": [1.62, 1.47, 1.87], "by_temperature_w_per_m_k": {"100 K": 0.424, "150 K": 0.766, "200 K": 1.1, "250 K": 1.4, "300 K": 1.65, "400 K": 2.05, "500 K": 2.33, "600 K": 2.52}, "notes_on_the_results": {"cautions": ["In this cell, halving or doubling the Gaussian changes the value at 300 K by 13%.", "In this cell, halving or doubling the Gaussian changes the value at 100 K by 39%."]}}, "run_times": ["r²SCAN+rVV10 relaxation, perturbation theory and Allen–Feldman sums in our DFT code (128 atoms): 384 s on 16 vCPUs (AMD EPYC)."]}